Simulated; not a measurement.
{"formula": "Ba2SrPd4Sb3", "space_group": "P-4m2", "property": "orbital make-up of the electronic states", "method": {"name": "r²SCAN+rVV10, with Löwdin's projections of the states", "program": "our DFT code", "known_error": "In our tests on 61 crystals, our DFT code and VASP agreed within 0.05 eV on a centre and 1 point on a share nine times in ten, but another choice of orbitals often changes a share by 10 to 60% of itself, and typically moves a centre by 0.1 eV, or by 0.3 for an early metal's d and 0.7 for a metal's p."}, "notes": ["Our DFT code projects the states on free atoms' orbitals, made orthogonal by Löwdin's method, and our own script averages over energy, so counts and shares are approximate.", "A shell's centre is the mean energy of the middle 80% of its filled states, over all its element's atoms, and its marks are the means around their 10% and 90% points. Its count includes its share of the bonds, so a formally empty shell has one too.", "Energies are from the Fermi level, and states are counted down to −12 eV, or −17 for Ba 5p, Sb 5s and Sb 5p. A shell may have gaps between its marks, so its centre is a mean and needn't be a level. Weight in a distant band can pull a mark far out, and the centre too.", "Densities of states are of both spins, and are converged to about 5%, except beside narrow peaks and in dips. Those at the Fermi level are averaged over about 0.1 eV, so beside a steep edge they take in its tail.", "The rest of the states lies in shells that aren't named, such as most elements' outer s, or in no orbital, as between the atoms. Most metals' empty p shells aren't projected on, so their neighbours' counts and shares take in part of that weight.", "The empty d shells of Ba and Sr are projected on for the shares, and not for the counts.", "The d shells of Ba and Sr are wide enough to take in part of the neighbours' states, so their weight at the Fermi level can be too high.", "These states are calculated without spin–orbit coupling, which would split Ba 5p and Sb 5p."], "values": {"filled_shells": {"Ba 5p": {"electrons_per_atom": 6.0, "centre_eV": -13.69, "lower_mark_eV": -13.8, "upper_mark_eV": -13.2}, "Pd 4d": {"electrons_per_atom": 9.5, "centre_eV": -3.02, "lower_mark_eV": -4.2, "upper_mark_eV": -1.7}, "Sb 5s": {"electrons_per_atom": 1.7, "centre_eV": -9.62, "lower_mark_eV": -10.2, "upper_mark_eV": -5.4}, "Sb 5p": {"electrons_per_atom": 4.0, "centre_eV": -2.87, "lower_mark_eV": -4.7, "upper_mark_eV": -0.5}}, "states_at_the_fermi_level_per_eV_per_atom": 0.43, "mean_states_per_eV_per_atom_in_ranges_from_the_fermi_level": {"−1.5 to 0 eV": 0.57, "−0.3 to 0 eV": 0.44, "0 to 0.3 eV": 0.39, "0 to 1.5 eV": 0.34}, "shares_at_the_fermi_level_percent": {"Sb 5p": 37, "Pd 4d": 27, "Ba 5d": 20, "Sr 4d": 4, "Sb 5s": 3, "the rest": 9}, "states_at_the_fermi_level_per_eV_per_atom_of_its_element": {"Ba 5d": 0.42, "Sr 4d": 0.19, "Pd 4d": 0.3, "Sb 5s": 0.038, "Sb 5p": 0.53}}, "structure": {"cell": {"a": 4.756, "c": 11.187}, "sites": [["Ba", "2g", 0, 0.5, 0.2711], ["Sr", "1a", 0, 0, 0], ["Pd", "1c", 0.5, 0.5, 0.5], ["Pd", "1d", 0, 0, 0.5], ["Pd", "2g", 0, 0.5, 0.8529], ["Sb", "1b", 0.5, 0.5, 0], ["Sb", "2g", 0, 0.5, 0.6169]], "relaxed_in": "r²SCAN+rVV10", "starting_structure": "a calculated one from the Alexandria database"}, "ground_state": {"method": "r²SCAN+rVV10", "program": "our DFT code", "energy_above_hull_meV_per_atom": 56, "magnetic_order": "none"}, "notes_on_the_results": {"notes": ["Within 1.5 eV of the Fermi level the density of states, per eV and atom and averaged over about 0.1 eV, is highest (0.74) at −0.90 eV. Within 1.5 eV of the Fermi level it is lowest (0.22) at +1.05 eV."]}, "run_times": {"this_property": ["Our DFT code, r²SCAN+rVV10 single point with density of states, 2 runs (10 atoms, 256 k-points, 1,176-point k-mesh for the density of states): 32 to 52 s each on 16 vCPUs (AMD EPYC).", "Of these, the runs added for the analysis of the shells (methods run: r²SCAN+rVV10) used 14 vCPU-minutes.", "Of these, the runs added for the analysis of the Fermi level (methods run: r²SCAN+rVV10) used 8.5 vCPU-minutes.", "A calculation may also rest on runs that weren't added for it."]}}